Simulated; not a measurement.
{"formula": "ScZr3Al8", "space_group": "P3m1", "property": "orbital make-up of the electronic states", "method": {"name": "r²SCAN, with Löwdin's projections of the states", "program": "our DFT code", "known_error": "In our tests on 61 crystals, our DFT code and VASP agreed within 0.05 eV on a centre and 1 point on a share nine times in ten, but another choice of orbitals often changes a share by 10 to 60% of itself, and typically moves a centre by 0.1 eV, or by 0.3 for an early metal's d and 0.7 for a metal's p."}, "notes": ["Our DFT code projects the states on free atoms' orbitals, made orthogonal by Löwdin's method, and our own script averages over energy, so counts and shares are approximate.", "A shell's centre is the mean energy of the middle 80% of its filled states, over all its element's atoms, and its marks are the means around their 10% and 90% points. Its count includes its share of the bonds, so a formally empty shell has one too.", "Energies are from the Fermi level, and states are counted down to −17 eV. A shell may have gaps between its marks, so its centre is a mean and needn't be a level. Weight in a distant band can pull a mark far out, and the centre too.", "Densities of states are of both spins, and are converged to about 5%, except beside narrow peaks and in dips. Those at the Fermi level are averaged over about 0.1 eV, so beside a steep edge they take in its tail.", "The rest of the states lies in shells that aren't named, such as most elements' outer s, or in no orbital, as between the atoms. Most metals' empty p shells aren't projected on, so their neighbours' counts and shares take in part of that weight.", "The d shell of Sc is wide enough to take in part of the neighbours' states, so its weight in the filled states and at the Fermi level can be too high."], "structure": {"cell": {"a": 5.288, "c": 8.747}, "sites": [["Sc", "1a", 0, 0, 0], ["Zr", "1a", 0, 0, 0.3685], ["Zr", "1b", "1/3", "2/3", 0.4991], ["Zr", "1b", "1/3", "2/3", 0.8664], ["Al", "1c", "2/3", "1/3", 0.4333], ["Al", "1c", "2/3", "1/3", 0.9339], ["Al", "3d", 0.4958, 0.5042, 0.1849], ["Al", "3d", 0.8372, 0.1628, 0.6825]], "relaxed_in": "r²SCAN", "starting_structure": "a calculated one from the Alexandria database"}, "values": {"filled_shells": {"Sc 3d": {"electrons_per_atom": 1.9, "centre_eV": -1.49, "lower_mark_eV": -4.7, "upper_mark_eV": -0.3}, "Zr 4d": {"electrons_per_atom": 3.2, "centre_eV": -1.68, "lower_mark_eV": -4.8, "upper_mark_eV": -0.3}, "Al 3p": {"electrons_per_atom": 2.3, "centre_eV": -3.6, "lower_mark_eV": -7.7, "upper_mark_eV": -1.0}}, "states_at_the_fermi_level_per_eV_per_atom": 0.45, "mean_states_per_eV_per_atom_in_ranges_from_the_fermi_level": {"−1.5 to 0 eV": 0.58, "−0.3 to 0 eV": 0.42, "0 to 0.3 eV": 0.33, "0 to 1.5 eV": 0.48}, "shares_at_the_fermi_level_percent": {"Zr 4d": 62, "Sc 3d": 15, "Al 3p": 13, "the rest": 10}, "states_at_the_fermi_level_per_eV_per_atom_of_its_element": {"Sc 3d": 0.82, "Zr 4d": 1.12, "Al 3p": 0.088}}, "ground_state": {"method": "r²SCAN", "program": "our DFT code", "energy_above_hull_meV_per_atom": 6, "magnetic_order": "none"}, "notes_on_the_results": {"notes": ["Within 1.5 eV of the Fermi level the density of states, per eV and atom and averaged over about 0.1 eV, is highest (0.72) at −0.80 eV. Within 1.5 eV of the Fermi level it is lowest (0.23) at +0.25 eV."]}, "run_times": {"this_property": ["Our DFT code, r²SCAN single point with density of states (12 atoms, 256 k-points, 1,568-point k-mesh for the density of states): 15 s on 16 vCPUs (AMD EPYC)."]}}